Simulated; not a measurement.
{"formula": "Sm2SiO4Se", "space_group": "Pbcm", "property": "relaxed structure and formation energy", "method": {"name": "r²SCAN", "program": "our DFT code", "known_error": "On compounds of trivalent lanthanides with 4f in the core in our tests, it missed measured volumes by 1.5% and five formation enthalpies by 0.1 eV per atom on average. Its competing phases and elements may have used one too. Put on one zero, their energies agreed within 0.13 meV per atom in nine of ten, but about one magnetic run in fifty ended in another state."}, "notes": ["A learned potential took the relaxation's first steps, and DFT finished it. No distortion of lower symmetry was looked for, except any that an order of spins or orbitals brings, so the crystal may be unstable against one.", "The hull is built from a list of measured and predicted phases of these elements, in the same method. Most of those were relaxed by a learned potential and then loosely by DFT, which in a few left the potential's cell as it was.", "A label such as Sm1 counts that element's sites, in the structure's order.", "Our list of phases has no other structure of this formula, so none was compared.", "Sm is calculated as trivalent, with its 4f electrons held in the core, so their moment and levels are left out. Its PAW file is pslibrary's, regenerated with an added f projector that was set by agreement with VASP.", "Holding 4f in the core leaves false steps in formation energy from one lanthanide to the next. In our tests against measurement, and relative to La₂O₃, the sesquioxides in plain r²SCAN are bound too weakly by 0.4 eV for each Pr, 0.25 for Nd and 0.1 for Sm, and too strongly by up to 0.1 for Tb to Er and 0.2 for Tm. Gd's and Lu's, with 4f in the valence, are 0.15 and 0.2 too weak on that scale. The steps are smaller in alloys. The energy above the hull mostly cancels these steps. A frozen 4f shell overstates the lanthanides' contraction. In our r²SCAN tests against measured cells, insulators' volumes were typically 2% too large with Pr or Nd and 1 to 2% too small with Dy to Tm, against 0.5% too large with Y, La or Lu. Sm's empty 4f level may really lie below the conduction band, and narrow the gap.", "The gap in r²SCAN is usually too narrow, unless a real 4f level lies inside it."], "values": {"formation_energy_eV_per_atom": -3.301, "energy_above_hull_meV_per_atom": 0, "band_gap_eV": 3.13, "gap_is_direct": false, "least_direct_gap_eV": 3.16, "density_g_per_cm3": 6.6, "volume_Å3_per_atom": 14.84, "magnetic_order_without_4f_moments": "none", "dimensions_of_bonding": 3, "is_polar": false, "nearest_neighbours_Å": {"Si–O": 1.63, "Sm–O": 2.43, "Sm–Se": 2.94}, "neighbours": {"Sm1": "6 O (2 at 2.43, 2 at 2.44 and 2 at 2.46 Å), 2 Si at 3.04 and 3.09 Å and 2 Se at 3.11 Å [2 more Se at 3.77 Å]", "Sm2": "6 O (4 at 2.44 and 2 at 2.55 Å), 3 Se (1 at 2.94, 1 at 3.07 and 1 at 3.54 Å) and 2 Si at 3.14 Å", "Si": "4 O (2 at 1.63 and 2 at 1.64 Å) [SiO₄ tetrahedron, angles 104 to 119°]", "O1": "1 Si at 1.63 Å and 3 Sm (1 at 2.43, 1 at 2.44 and 1 at 2.55 Å)", "O2": "1 Si at 1.64 Å and 3 Sm (2 at 2.44 and 1 at 2.46 Å)", "Se": "5 Sm (4 at 2.94 to 3.11 and 1 at 3.54 Å)"}, "shortest_distances_of_other_pairs_Å": {"Sm–Sm": 3.75, "Si–Si": 3.8}, "lowest_mixture_of_other_formulas": [{"formula": "Sm4Si2O7Se3", "space_group": "I4_1/amd", "share_of_atoms": 0.667, "formation_energy_eV_per_atom": -3.105, "structure_is_from": "the Materials Project"}, {"formula": "Sm2SiO5", "space_group": "P2_1/c", "share_of_atoms": 0.333, "formation_energy_eV_per_atom": -3.604, "structure_is_from": "the Materials Project"}], "energy_above_that_mixture_meV_per_atom": -30}, "measured": ["Measured: density 6.595 g/cm³ (orthorhombic, calculated from X-ray cell)."], "structure": {"cell": {"a": 6.123, "b": 7.093, "c": 10.937}, "sites": [["Sm", "4c", 0.1079, 0.25, 0], ["Sm", "4d", 0.3705, 0.5332, 0.25], ["Si", "4c", 0.612, 0.25, 0], ["O", "8e", 0.2285, 0.573, 0.0323], ["O", "8e", 0.449, 0.2362, 0.6185], ["Se", "4d", 0.0773, 0.8842, 0.25]], "relaxed_in": "r²SCAN", "before_relaxation": {"source": "a calculated one from the Materials Project", "space_group": "Pbcm", "cell": {"a": 6.181, "b": 7.148, "c": 11.025}, "sites": [["Sm", "4c", 0.1094, 0.25, 0], ["Sm", "4d", 0.3682, 0.5328, 0.25], ["Si", "4c", 0.6143, 0.25, 0], ["O", "8e", 0.2261, 0.5725, 0.0321], ["O", "8e", 0.451, 0.2363, 0.6188], ["Se", "4d", 0.0727, 0.8785, 0.25]]}}, "notes_on_the_results": {"notes": ["Through its 6 O and 2 Se, Sm1 shares faces with 2 Sm, edges with 4 Sm and 2 Si, and corners with 6 Sm and 2 Si. Through its 6 O and 3 Se, Sm2 shares faces with 4 Sm, edges with 2 Sm and 2 Si, and corners with 8 Sm and 2 Si. Through its 4 O, Si shares edges with 4 Sm, and corners with 4 Sm.", "The formation energy is relative to rhombohedral Sm, diamond Si, O₂ molecules and trigonal Se.", "The relaxed crystal is itself among the listed phases, one from the Materials Project, and the Materials Project or the COD lists a sample in its space group.", "No moments survive from a start with parallel spins.", "The band gap is indirect, from Γ to the zone-boundary point k = (0.5, 0, 0). The least direct gap lies at Γ. Here k is in the reciprocal axes of the conventional cell."]}, "run_times": {"relaxation_and_ground_state": ["The learned potential PET-OMat, first guess at the structure, which DFT may not use (32 atoms): 13 s on 4 vCPUs (Intel Xeon).", "Our DFT code, r²SCAN single point (32 atoms, 24 k-points, spin-polarised): 35 s on 4 vCPUs (AMD EPYC).", "Our DFT code, r²SCAN single point (32 atoms, 90 k-points): 14 s on 16 vCPUs (AMD EPYC).", "Our DFT code, r²SCAN relaxation (32 atoms, 24 k-points, 6 steps): 15 s on 16 vCPUs (AMD EPYC).", "Our DFT code, r²SCAN single point with band energies, 2 runs (32 atoms, 24 k-points): 18 s (bands at 25 k-points) and 22 s (bands at 58 k-points) on 16 vCPUs (AMD EPYC).", "Together these used 22 vCPU-minutes."]}}